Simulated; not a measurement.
{"formula": "Ni2TaGa", "space_group": "Fm-3m", "property": "phonon spectrum", "method": {"name": "harmonic phonons by finite displacements in r²SCAN", "program": "The DFT code for the forces and phonopy 4.13 for the interpolation, with our own scripts for the force constants and sums", "known_error": "In our tests on crystals that r²SCAN makes metals without moments, the entropy at 298 K was typically 2% from the measured one and at worst 13% too low (13 crystals), the highest optical frequency at Γ, without any longitudinal shift, typically 4% and at worst 14% (14), and the zone's boundary wasn't tested."}, "notes": ["The force constants are from frozen waves at 6 distinct wavevectors, on a superlattice that is at least 11 Å across.", "The electrons are smeared by 0.15 eV, which weakens any anomaly that comes from the Fermi surface.", "The sums over the modes are given whether or not the crystal survives to each temperature, and leave out anharmonicity, thermal expansion and the electrons' part.", "The k-points can move a metal's low modes far: in our tests a denser mesh raised one by half in one metal, and made a large imaginary one real in another.", "An instability that the Fermi surface causes between the calculated wavevectors could be missed, as could a weak one to a uniform strain.", "The Debye temperature is that of a Debye spectrum with the same mean frequency, and can lie far from the usual one, which rests on the sound waves.", "The dispersion's lines are in the reciprocal axes of the conventional cell, and run from Γ up to the wave that doubles the primitive cell. A point with * is interpolated, which is least sure for the lowest branches, and can make a real mode imaginary.", "The values leave out spin–orbit coupling.", "The remaining notes are on the crystal's structure and ground state.", "A real form can lie above another if it is made at high pressure or temperature. DFT can also misrank two forms, as r²SCAN puts rutile above anatase, and hcp Co above bcc."], "structure": {"cell": {"a": 5.922}, "sites": [["Ni", "8c", 0.25, 0.25, 0.25], ["Ta", "4a", 0, 0, 0], ["Ga", "4b", 0.5, 0.5, 0.5]], "relaxed_in": "r²SCAN", "starting_structure": "a measured one from the Crystallography Open Database"}, "values": {"has_imaginary_modes": false, "highest_frequency_cm-1": 224, "optical_frequencies_at_gamma_cm-1": [142, 142, 142, 177, 177, 177, 199, 199, 199], "frequencies_at_zone_boundary_cm-1": {"X": [50, 50, 119, 128, 134, 134, 156, 156, 187, 206, 224, 224], "L": [76, 76, 104, 110, 110, 141, 180, 180, 183, 206, 212, 212]}, "dispersion_cm-1": {"(ζ, 0, 0)": {"ζ = 0": [0, 0, 0, 142, 142, 142, 177, 177, 177, 199, 199, 199], "ζ = 1/4*": [41, 41, 62, 128, 128, 143, 170, 180, 180, 201, 204, 204], "ζ = 1/2": [66, 66, 110, 110, 115, 141, 153, 178, 178, 207, 214, 214], "ζ = 3/4*": [58, 58, 121, 121, 126, 133, 166, 167, 167, 211, 222, 222], "ζ = 1": [50, 50, 119, 128, 134, 134, 156, 156, 187, 206, 224, 224]}, "(ζ, ζ, 0)": {"ζ = 0": [0, 0, 0, 142, 142, 142, 177, 177, 177, 199, 199, 199], "ζ = 1/4*": [24, 57, 91, 122, 122, 143, 172, 176, 180, 203, 204, 207], "ζ = 1/2": [38, 74, 90, 119, 146, 158, 159, 164, 173, 205, 213, 213], "ζ = 3/4*": [44, 83, 108, 123, 135, 141, 143, 150, 184, 213, 220, 221], "ζ = 1": [50, 50, 119, 128, 134, 134, 156, 156, 187, 206, 224, 224]}, "(ζ, ζ, ζ)": {"ζ = 0": [0, 0, 0, 142, 142, 142, 177, 177, 177, 199, 199, 199], "ζ = 1/8*": [24, 24, 65, 129, 138, 138, 178, 178, 178, 201, 201, 202], "ζ = 1/4*": [47, 47, 100, 128, 128, 131, 173, 178, 178, 205, 206, 206], "ζ = 3/8*": [66, 66, 99, 116, 116, 154, 171, 179, 179, 205, 210, 210], "ζ = 1/2": [76, 76, 104, 110, 110, 141, 180, 180, 183, 206, 212, 212]}}, "density_of_states": {"bin_width_cm-1": 20, "percent_of_modes": [0, 1, 5, 9, 7, 6, 15, 13, 15, 4, 21, 3]}, "mean_frequency_cm-1": 147, "mean_frequency_by_element_cm-1": {"Ni": 141, "Ta": 130, "Ga": 175}, "debye_temperature_of_the_mean_frequency_K": 281, "widest_gap_cm-1": 12, "branch_groups": [{"branches": 9, "range_cm-1": [0, 187], "kinetic_energy_percent": {"Ni": 56, "Ta": 30, "Ga": 14}}, {"branches": 3, "range_cm-1": [199, 224], "kinetic_energy_percent": {"Ga": 58, "Ni": 31, "Ta": 11}}], "zero_point_energy_meV_per_atom": 27.3, "vibrational_free_energy_meV_per_atom": {"50 K": 27, "100 K": 22, "200 K": 1, "298 K": -31, "600 K": -174, "1000 K": -423}, "vibrational_entropy_J_per_K_mol_atoms": {"50 K": 4.0, "100 K": 12.9, "200 K": 27.0, "298 K": 36.2, "600 K": 53.3, "1000 K": 65.9}, "isochoric_heat_capacity_J_per_K_mol_atoms": {"50 K": 8.2, "100 K": 17.2, "200 K": 22.5, "298 K": 23.8, "600 K": 24.7, "1000 K": 24.8}, "isochoric_specific_heat_at_298_K_J_per_g_K": 0.259, "mean_on_site_force_constant_N_per_m": {"Ni": 77, "Ta": 209, "Ga": 136}, "rms_displacement_along_one_axis_at_298_K_Å": {"Ni": 0.107, "Ta": 0.072, "Ga": 0.079}, "rms_displacement_along_one_axis_at_0_K_Å": {"Ni": 0.049, "Ta": 0.03, "Ga": 0.04}}, "ground_state": {"method": "r²SCAN", "program": "dft", "energy_above_hull_meV_per_atom": 37, "magnetic_order": "none"}, "notes_on_the_results": {"notes": ["The zone's boundary is listed only where a wave doubles the cell. The softest mode there has 66% of its kinetic energy on Ni and 27% on Ta, and moves the atoms mostly across the wavevector. Ni moves furthest.", "The remaining notes are on the crystal's structure and ground state.", "The crystal lies 37 meV per atom above another structure of this formula, one from Alexandria in space group P6_3/mmc."]}, "run_times": {"this_property": ["r²SCAN single point (4 atoms, 3,456 k-points): 18 s on 4 vCPUs (Intel Xeon).", "r²SCAN single point, 11 runs: from 36 s (4 atoms, 3,456 k-points) to 3.9 min (16 atoms, 864 k-points) on 16 vCPUs (Intel Xeon), summing to 21 min.", "phonopy, phonon spectrum and thermal properties from given force constants (4 atoms): 3 s on 4 vCPUs (AMD EPYC).", "phonopy, phonon density of states from given force constants (4 atoms): 3 s on 4 vCPUs (AMD EPYC).", "phonopy, phonon dispersion from given force constants (4 atoms): 2 s on 4 vCPUs (AMD EPYC).", "Together these used 5.7 vCPU-hours."]}}